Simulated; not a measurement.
{"material": "amorphous Hf₅₅Nb₄₀Zr₅ oxide", "family": "amorphous high-κ oxides", "design": {"base": "Hf", "second": "Zr", "second_percent": 5, "third": "Nb", "third_percent": 40, "fourth": null, "fourth_percent": 0, "nitrogen": 0}, "nominal_atomic_percent": {"Hf": 17.19, "Nb": 12.5, "O": 68.75, "Zr": 1.56}, "method": "One cell of this glass, which learned potentials quenched from the melt and DFT then relaxed. One cell's values scatter about the glass's. Springs kept the hot anions from pairing. So fast a quench leaves more disorder than a real glass has, and the composition may really crystallise or unmix. VASP then calculated the cells in r²SCAN+rVV10 at one k-point, without spin. A cell counts as relaxed if no force is over 0.15 eV/Å. A learned potential proposes how the ions follow a strain or a field, and directions in which it slides are pinned. That can leave one cell's modulus a fifth too high. The moduli are Voigt's averages, an upper bound. Neighbours are counted within 1.32 times the cation's usual distance to its three nearest anions, and their means are over the cations. The mean bond length averages each kind of bond's median. The formation energy is from the elements' crystals and molecules, whose runs had their own cutoff and k-meshes, with no correction. The electrons' responses are plain r²SCAN's. The spectrum is of independent electrons on a finer mesh, with the empty bands raised by HSE06's shift. Tauc's line is fitted where α is 30,000 to 200,000 per cm, and no gap is given where it ends well below the cells' lowest transitions. The index is at 633 nm, from ε∞ in a finite field, with that spectrum's dispersion.", "check_against_measurements": {"summary": "Against measurements on dense films and bulk glasses of oxides and oxynitrides, this method's mean error, and its root-mean-square error in a change, were: density 1% low and 5% (45 cases); Young's modulus 18% low and 21% (29 cases); index 1% high and 3% (34 cases); dielectric constant κ 3% low and 37% (76 cases); Tauc gap 13% low and 23% (31 cases, and 1 with no value). Over amorphous materials of all sorts, they were 1% high and 2% for 50 bond lengths, and 1% high and 13% for 53 coordination numbers. No formation energy or thermal conductivity was compared.", "properties": {"density": {"bar": "met", "least_change_taken_as_resolved": "12%"}, "Young's modulus": {"bar": "missed, with an error in a change of 21% (23% among films), against a bar of 11% and 64% for predicting no change", "least_change_taken_as_resolved": "26%"}, "refractive index": {"bar": "missed, with an error in a change of 4.1% among films, against a bar of 3.5% and 19% for predicting no change", "least_change_taken_as_resolved": "7%"}, "dielectric constant κ": {"bar": "missed, with an error in a change of 37% (45% among films), against a bar of 15% and 90% for predicting no change", "least_change_taken_as_resolved": "57%"}, "Tauc gap": {"bar": "missed, with an error in a change of 23%, against a bar of 9% and 39% for predicting no change", "least_change_taken_as_resolved": "26%"}, "mean bond length": {"bar": "missed, with an error in a change of 2.7% among films, against a bar of 2% and 22% for predicting no change", "least_change_taken_as_resolved": "4%"}, "mean coordination number": {"bar": "missed, with an error in a change of 13% (15% among films), against a bar of 10% and 69% for predicting no change", "least_change_taken_as_resolved": "17%"}}}, "atoms_in_the_cell": {"Hf": 17, "Nb": 12, "O": 68, "Zr": 2}, "density_g_per_cm3": 7.004, "youngs_modulus_gpa": 115.377, "mean_coordination": 6.161, "mean_bond_length_angstrom": 2.062, "formation_energy_ev_per_atom": -3.352, "static_dielectric_constant": 19.159, "refractive_index": 2.128, "tauc_gap_ev": 4.438, "bulk_modulus_gpa": 109.373, "shear_modulus_gpa": 43.565, "electronic_dielectric_constant": 4.351, "hse06_gap_between_levels_at_gamma_ev": 4.129, "failures": [], "structure_from_the_learned_potential": {"cubic_cell_side_angstrom": 10.921, "positions_angstrom": {"Hf": [[0.124, 4.311, 5.07], [0.515, 5.853, 7.978], [9.571, 0.677, 6.63], [2.236, 10.587, 5.72], [10.731, 1.131, 3.689], [7.003, 0.615, 3.827], [5.632, 8.292, 10.101], [4.595, 8.989, 4.266], [8.908, 9.148, 1.233], [5.983, 3.841, 4.015], [9.778, 9.07, 4.647], [6.294, 5.887, 7.527], [6.358, 2.54, 7.09], [6.142, 9.769, 7.05], [8.083, 2.224, 1.03], [1.283, 8.668, 2.61], [9.852, 5.955, 1.895]], "Nb": [[4.969, 2.764, 10.449], [2.383, 0.728, 0.372], [6.464, 5.52, 0.467], [3.143, 7.965, 7.359], [10.452, 0.699, 9.826], [2.653, 2.689, 3.45], [3.879, 5.691, 2.083], [7.277, 7.184, 4.464], [1.881, 2.22, 8.366], [5.735, 10.754, 1.017], [8.919, 8.466, 8.385], [0.214, 3.287, 1.285]], "O": [[0.138, 10.581, 5.548], [5.226, 3.137, 8.704], [10.386, 4.879, 9.399], [7.421, 4.251, 7.863], [6.17, 6.307, 9.58], [3.446, 7.391, 5.498], [8.847, 7.493, 5.422], [0.8, 2.332, 10.598], [4.53, 9.838, 10.83], [5.39, 4.212, 6.063], [4.173, 1.305, 0.95], [6.959, 9.221, 8.863], [9.295, 3.987, 1.247], [2.706, 9.589, 3.892], [8.867, 0.314, 4.521], [6.656, 2.145, 5.115], [10.321, 2.296, 5.334], [0.503, 3.217, 3.241], [7.974, 6.393, 1.105], [9.996, 10.591, 0.311], [1.836, 1.116, 4.238], [9.102, 2.102, 10.067], [4.947, 6.847, 0.749], [9.897, 10.511, 8.446], [9.034, 8.382, 10.243], [1.968, 3.978, 8.004], [1.825, 9.244, 7.136], [1.669, 1.719, 1.838], [6.387, 9.935, 4.954], [7.714, 0.167, 1.864], [4.422, 4.381, 0.182], [1.444, 0.245, 9.595], [8.38, 8.444, 3.158], [7.962, 6.965, 7.925], [2.058, 10.039, 1.138], [7.325, 5.347, 4.378], [2.236, 3.687, 5.002], [4.253, 5.267, 3.958], [5.814, 0.68, 7.47], [10.106, 5.45, 3.747], [5.27, 10.572, 2.837], [4.153, 9.813, 6.105], [2.685, 7.078, 2.337], [6.209, 7.447, 6.064], [4.643, 8.634, 8.317], [2.136, 6.956, 8.527], [6.92, 3.743, 10.871], [6.425, 1.329, 10.887], [10.609, 10.094, 2.889], [8.261, 1.939, 7.383], [0.575, 5.095, 1.158], [8.398, 9.787, 6.713], [2.535, 1.303, 6.928], [9.871, 1.748, 1.935], [10.555, 7.821, 1.54], [0.46, 8.049, 4.273], [6.992, 2.514, 2.7], [2.784, 4.134, 2.098], [1.352, 5.721, 6.063], [6.828, 9.122, 0.646], [4.422, 2.457, 3.714], [10.838, 1.966, 8.04], [3.247, 1.973, 9.748], [10.501, 7.607, 7.885], [5.828, 4.913, 2.185], [5.69, 7.62, 3.382], [10.117, 4.56, 6.85], [4.273, 6.038, 7.497]], "Zr": [[3.397, 5.315, 5.835], [9.259, 3.595, 8.437]]}}, "structure_relaxed_by_dft": {"cubic_cell_side_angstrom": 10.872, "positions_angstrom": {"Hf": [[0.179, 4.219, 5.022], [0.464, 5.874, 7.901], [9.573, 0.702, 6.627], [2.22, 10.576, 5.713], [10.668, 1.089, 3.618], [6.961, 0.619, 3.858], [5.498, 8.303, 10.08], [4.546, 8.885, 4.302], [8.847, 9.02, 1.233], [5.966, 3.829, 3.99], [9.693, 9.037, 4.695], [6.246, 5.872, 7.506], [6.336, 2.55, 7.071], [6.08, 9.729, 7.029], [8.093, 2.256, 1.016], [1.239, 8.526, 2.698], [9.834, 5.849, 1.854]], "Nb": [[4.963, 2.796, 10.434], [2.685, 0.372, 0.361], [6.462, 5.566, 0.463], [3.086, 7.921, 7.333], [10.389, 0.699, 9.841], [2.675, 2.594, 3.336], [3.872, 5.644, 2.045], [7.224, 7.164, 4.447], [1.862, 2.276, 8.432], [5.802, 10.796, 1.072], [8.862, 8.42, 8.332], [0.343, 3.251, 1.167]], "O": [[0.142, 10.549, 5.523], [5.186, 3.156, 8.68], [10.194, 5.046, 9.32], [7.381, 4.242, 7.867], [6.115, 6.359, 9.541], [3.427, 7.35, 5.461], [8.766, 7.438, 5.435], [0.618, 2.614, 10.279], [4.402, 9.964, 10.804], [5.365, 4.2, 6.05], [4.312, 1.369, 1.05], [6.879, 9.124, 8.817], [9.307, 3.955, 1.183], [2.678, 9.495, 3.919], [8.825, 0.323, 4.502], [6.661, 2.164, 5.104], [10.304, 2.264, 5.273], [0.571, 3.099, 3.16], [7.964, 6.451, 1.127], [9.882, 10.488, 0.311], [1.831, 1.027, 4.094], [8.985, 2.04, 9.979], [4.909, 6.88, 0.749], [9.856, 10.467, 8.453], [8.995, 8.302, 10.181], [1.947, 4.012, 7.994], [1.768, 9.191, 7.072], [1.809, 1.655, 1.539], [6.357, 9.873, 4.948], [7.684, 0.183, 1.878], [4.403, 4.435, 0.196], [1.461, 0.283, 9.734], [8.296, 8.436, 3.188], [7.921, 6.906, 7.861], [2.046, 9.808, 1.237], [7.295, 5.323, 4.396], [2.254, 3.605, 4.926], [4.236, 5.203, 3.92], [5.784, 0.694, 7.464], [10.106, 5.356, 3.701], [5.249, 10.544, 2.849], [4.12, 9.793, 6.105], [2.636, 6.976, 2.354], [6.12, 7.461, 6.042], [4.512, 8.68, 8.339], [2.076, 6.948, 8.53], [6.919, 3.799, 10.831], [6.459, 1.374, 10.8], [10.539, 9.995, 2.898], [8.235, 1.958, 7.32], [0.633, 5.075, 1.08], [8.377, 9.754, 6.687], [2.48, 1.297, 6.98], [9.921, 1.713, 1.798], [10.489, 7.742, 1.566], [0.409, 7.971, 4.37], [6.972, 2.512, 2.68], [2.774, 4.074, 2.049], [1.363, 5.677, 6.007], [6.743, 9.109, 0.621], [4.43, 2.408, 3.735], [10.796, 1.908, 7.982], [3.238, 1.987, 9.812], [10.442, 7.637, 7.723], [5.843, 4.93, 2.171], [5.637, 7.567, 3.339], [10.113, 4.476, 6.806], [4.218, 6.034, 7.469]], "Zr": [[3.379, 5.254, 5.791], [9.227, 3.595, 8.419]]}}, "run_times": ["melt and quench on the learned potential PET-MAD-S 1.6 (with VASP's single points, to correct its pressure), 6 runs (96 to 103 atoms): 6,189 to 7,467 s each on 4 vCPUs (AMD EPYC).", "r²SCAN+rVV10 relaxation in VASP, 6 runs (96 to 103 atoms): 361 to 1,693 s each on 16 vCPUs (AMD EPYC, Intel Xeon).", "r²SCAN response to a field in VASP, 4 runs (96 to 103 atoms): 2,365 to 3,144 s each on 16 vCPUs (AMD EPYC).", "r²SCAN response to a field in VASP (again, by damped steps, as the Born charges had missed their sum rule) (99 atoms): 2,272 s on 16 vCPUs (Intel Xeon).", "r²SCAN+rVV10 force constants in VASP, 4 runs (96 to 103 atoms): 506 to 964 s each on 16 vCPUs (AMD EPYC, Intel Xeon).", "r²SCAN+rVV10 elastic constants in VASP, 6 runs (96 to 103 atoms): 1,247 to 2,932 s each on 16 vCPUs (AMD EPYC, Intel Xeon).", "HSE06 levels in VASP, 4 runs (96 to 103 atoms): 175 to 349 s each on 16 vCPUs (AMD EPYC, Intel Xeon).", "r²SCAN optical spectrum in VASP, 4 runs (96 to 103 atoms): 988 to 1,386 s each on 16 vCPUs (AMD EPYC, Intel Xeon)."]}